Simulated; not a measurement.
{"stack_from_the_bottom_up": "Os(0001) | Cu(111)", "subject": "The electrical resistance and the adhesion of a clean, sharp join of two conductors, as at the floor of a via in a chip's wiring.", "series": ["Sharp joins with Os(0001) (what changes is the other conductor, and with it the match of the lattices)", "Sharp joins with Cu(111) (what changes is the other conductor, and with it the match of the lattices)"], "method": {"structure": "Plane-wave PAW r²SCAN in our DFT code, at 0 K, with a smooth cutoff centred on 540 eV and no spin–orbit coupling. The slab has 145 atoms and 86 Å², with vacuum beyond it and a dipole correction. Its crystals share one plane lattice, at which each bulk was relaxed along the normal. Each lead's outer planes keep that bulk's spacing, and the upper ones move as one block. The rest was relaxed with 12 k-points in the plane and 0.2 eV of Gaussian smearing, without spin.", "search": "The learned potentials PET-MAD-XS and PET-MAD proposed forms, in 450 relaxations and short anneals. Those varied each crystal's translation and twin, and the number of each lead's atoms at its face (by whole formula units), which come from or go to its bulk. 2 of 2 independent searches ended within 0.01 J/m² of PET-MAD's lowest. r²SCAN relaxed 7 forms, and the lowest that kept both leads' crystals whole is given. The faces, their terminations and orientation, and the repeat were chosen, and not searched. The interfaces were kept sharp, so mixing and reaction weren't tried.", "resistance": "Landauer transmission at zero bias between two semi-infinite perfect crystals, from plane-wave PAW DFT in our DFT code, in r²SCAN, PBEsol, LAK (the meta-GGA of Lebeda, Aschebrock and Kümmel) and PBEsol+SOC (with spin–orbit coupling), all on one structure. The junction's potential comes from a slab of 290 atoms, with about 15 Å or more of each crystal, k-points that span 38 Å or more, a Gaussian smearing of 0.1 eV and no search for lower electronic states. Each crystal's potential comes from a bulk run of its own. The plane waves fade out smoothly around 540 eV in r²SCAN, 360 eV in PBEsol, 570 eV in LAK and 360 eV in PBEsol+SOC. The conductance per area, G, is averaged over the electrons' energies at 300 K, with the atoms at rest, and is summed over 74 inequivalent k-points in r²SCAN, on a fixed mesh of 12×12. With G₁ and G₂ the perfect crystals' ballistic conductances, the specific resistance is 1/G − (1/G₁ + 1/G₂)/2, a formula that takes the arriving electrons' directions to be randomised. 1 fΩ m² is 10⁻¹⁵ Ω m².", "adhesion": "The work of adhesion parts two materials. A bare lead is left with a perfect, pure face, for which any atoms come from or go to its bulk. Each half keeps the stack's plane lattice, and was shaken and relaxed by r²SCAN, with no search for reconstructions. The energies are single points with 22 k-points and 0.15 eV of smearing, extrapolated to none, each with a search for lower electronic states, which tries other magnetic orders in r²SCAN only. PBEsol and RPBE use r²SCAN's structures, scaled evenly to their own mean volume of the two leads."}, "checks_and_errors": {"resistance": "This method missed its lab check. On sharp joins of 27 pairs of elemental metals, the main method differed from the resistances measured in cold, mostly sputtered multilayers by a factor of 1.8 on average, with 16 too high, and several off by over threefold. A magnet counted by a quarter of the sum of its two spins' resistances. Without the 4 pairs that mix most in those samples the mean factor was 1.6. Where two pairs' measurements differ by over 75%, it ordered them rightly 83% of the time. Through a layer of h-BN it was many orders of magnitude under the one measurement, whose transferred sheet may not have been in clean contact. We found no usable measurement for a conducting liner, a residue or a compound's join. As a second code, SIESTA with TBtrans repeated 88 of our smaller junctions in PBEsol, on the same structures and by the same formula. Of those, 53 had a liner or residue, and 81 were drawn at random. It gave no result on 2 more. It hadn't finished 2 more. Our DFT code's whole resistance differed from SIESTA's by a median 1.9%, and by at most 17%.", "adhesion": "Works of adhesion missed our lab check, on 12 similar pairs, nearly all with Cu. Clean cells at 0 K differed from the measurements, most of which were made hot, by 99% of their size on average (10 too high).", "our_tests_of_these_stacks": "In 12 stacks, longer leads with refined k-points moved the resistance by under 4%, but by 9% through graphene. In eight, denser k-points moved the work by under 1%. Relaxing 4 Å more of each lead moved the work by up to 3%, and the resistance by up to 4% in six joins and by 5, 9 and 21% through three crystalline films. In 12 joins drawn at random, a search of twice the effort from another seed found a form over 0.01 J/m² lower once, by 0.02 J/m². Another orientation can change both values far more.", "limits": "A real join is often rough, mixed or contaminated. A small repeat has no widely spaced misfit dislocations, and fixes the crystals' orientation and strain."}, "layers_in_r²SCAN": {"lower Os": {"crystal": "hcp", "surface_cells": 13, "principal_strains_in_the_plane_percent": [1.2, 1.2], "strain_along_the_normal_percent": -0.6}, "upper Cu": {"crystal": "fcc", "surface_cells": 16, "principal_strains_in_the_plane_percent": [-1.2, -1.2], "strain_along_the_normal_percent": 0.8, "least_angle_between_its_closest_rows_and_those_of_the_crystal_below_deg": 14}, "atoms_added_to_the_lower_and_the_upper_lead's_perfect_face": [0, 0]}, "resistance": {"by_method": {"r²SCAN": {"specific_resistance_fOhm_m2": 1.41, "conductance_per_fOhm_m2": 0.453, "perfect_crystal's_ballistic_conductance_per_fOhm_m2": {"lower Os": 1.42, "upper Cu": 1.12}, "percent_of_channels_reflected": {"lower Os": 68.2, "upper Cu": 59.4}, "percent_that_must_reflect_for_want_of_a_channel_at_the_same_wavevector_of_this_cell": {"lower Os": 21.0, "upper Cu": 0.0}, "change_in_the_resistance_on_every_other_k_point_percent": 1.1}, "PBEsol": {"specific_resistance_fOhm_m2": 1.38, "conductance_per_fOhm_m2": 0.4579, "perfect_crystal's_ballistic_conductance_per_fOhm_m2": {"lower Os": 1.43, "upper Cu": 1.11}, "percent_of_channels_reflected": {"lower Os": 67.9, "upper Cu": 58.9}, "percent_that_must_reflect_for_want_of_a_channel_at_the_same_wavevector_of_this_cell": {"lower Os": 22.0, "upper Cu": 0.0}, "change_in_the_resistance_on_every_other_k_point_percent": 1.0}, "LAK": {"specific_resistance_fOhm_m2": 1.51, "conductance_per_fOhm_m2": 0.4315, "perfect_crystal's_ballistic_conductance_per_fOhm_m2": {"lower Os": 1.39, "upper Cu": 1.11}, "percent_of_channels_reflected": {"lower Os": 69.0, "upper Cu": 61.2}, "percent_that_must_reflect_for_want_of_a_channel_at_the_same_wavevector_of_this_cell": {"lower Os": 20.0, "upper Cu": 0.0}, "change_in_the_resistance_on_every_other_k_point_percent": 2.1}, "PBEsol+SOC": {"specific_resistance_fOhm_m2": 1.36, "conductance_per_fOhm_m2": 0.4593, "perfect_crystal's_ballistic_conductance_per_fOhm_m2": {"lower Os": 1.36, "upper Cu": 1.11}, "percent_of_channels_reflected": {"lower Os": 66.1, "upper Cu": 58.8}, "percent_that_must_reflect_for_want_of_a_channel_at_the_same_wavevector_of_this_cell": {"lower Os": 18.0, "upper Cu": 0.0}, "change_in_the_resistance_on_every_other_k_point_percent": 2.4}}, "range_across_methods_as_percent_of_their_mean": 10.5, "what_it_adds_to_a_via_of_10_by_10_nm_in_r²SCAN_ohm": 14.1, "specific_resistance_if_the_join_scattered_every_electron_at_random_from_r²SCAN's_leads_fOhm_m2": 0.8}, "adhesion": {"lower Os | upper Cu": {"work_of_adhesion_J_m2": {"r²SCAN": 3.6, "PBEsol": 3.83, "RPBE": 2.84}, "work_functions_of_the_parted_faces_in_r²SCAN_eV": {"lower half": 5.26, "upper half": 4.91}}}, "other_low_forms": [{"r²SCAN_energy_over_the_given_form_J_m2": 0.017, "r²SCAN_specific_resistance_fOhm_m2": 1.44}], "bonds_and_charges_in_r²SCAN": {"lower Os | upper Cu": {"spacing_of_the_two_first_layers_A": 2.28, "their_ranges_of_heights_A": [0.02, 0.29], "pairs_of_the_two_materials": {"Os-Cu": {"shortest_A": 2.48, "within_3.31_A": {"per_nm2": 46.2, "mean_A": 2.75}}}, "atoms_at_the_interface": {"lower Os": {"Os": {"atoms": 13, "mean_bader_charge_e": -0.07}}, "upper Cu": {"Cu": {"atoms": 16, "mean_bader_charge_e": 0.03}}}}, "the leads' deeper relaxed planes": {"lower Os": {"Os": {"atoms": 26, "mean_bader_charge_e": 0.01}}, "upper Cu": {"Cu": {"atoms": 32, "mean_bader_charge_e": 0.0}}}, "net_bader_charge_e_per_nm2": {"lower Os": -0.6, "upper Cu": 0.6}}, "structure": {"about": "The relaxed slab. Its first 26 atoms and its next 32 are perfect crystal, which the lower and the upper lead continue.", "cell_A": [[9.9933, 0.0, 0.0], [-4.9966, 8.6545, 0.0], [0.0, 0.0, 33.0]], "atoms_A": [["Os", 0.0, 0.0, 8.645], ["Os", -0.769, 2.663, 8.645], ["Os", -1.537, 5.326, 8.645], ["Os", -2.306, 7.989, 8.645], ["Os", 1.922, 1.997, 8.645], ["Os", 1.153, 4.66, 8.645], ["Os", 0.384, 7.323, 8.645], ["Os", 4.612, 1.331, 8.645], ["Os", 3.844, 3.994, 8.645], ["Os", 3.075, 6.657, 8.645], ["Os", 7.303, 0.666, 8.645], ["Os", 6.534, 3.329, 8.645], ["Os", 5.765, 5.992, 8.645], ["Os", -3.844, 7.545, 6.5], ["Os", 0.384, 1.553, 6.5], ["Os", -0.384, 4.216, 6.5], ["Os", -1.153, 6.879, 6.5], ["Os", 3.075, 0.888, 6.5], ["Os", 2.306, 3.551, 6.5], ["Os", 1.537, 6.213, 6.5], ["Os", 5.765, 0.222, 6.5], ["Os", 4.997, 2.885, 6.5], ["Os", 4.228, 5.548, 6.5], ["Os", 3.459, 8.211, 6.5], ["Os", 7.687, 2.219, 6.5], ["Os", 6.918, 4.882, 6.5], ["Cu", -1.109, 2.565, 23.561], ["Cu", 6.386, 2.565, 23.561], ["Cu", 3.888, 2.565, 23.561], ["Cu", 1.39, 2.565, 23.561], ["Cu", 0.14, 4.728, 23.561], ["Cu", -2.358, 4.728, 23.561], ["Cu", 5.137, 4.728, 23.561], ["Cu", 2.639, 4.728, 23.561], ["Cu", 1.39, 6.892, 23.561], ["Cu", -1.109, 6.892, 23.561], ["Cu", -3.607, 6.892, 23.561], ["Cu", 3.888, 6.892, 23.561], ["Cu", 7.635, 0.401, 23.561], ["Cu", 5.137, 0.401, 23.561], ["Cu", 2.639, 0.401, 23.561], ["Cu", 0.14, 0.401, 23.561], ["Cu", 0.14, 3.286, 25.643], ["Cu", 7.635, 3.286, 25.643], ["Cu", 5.137, 3.286, 25.643], ["Cu", 2.639, 3.286, 25.643], ["Cu", 1.39, 5.449, 25.643], ["Cu", -1.109, 5.449, 25.643], ["Cu", 6.386, 5.449, 25.643], ["Cu", 3.888, 5.449, 25.643], ["Cu", 2.639, 7.613, 25.643], ["Cu", 0.14, 7.613, 25.643], ["Cu", -2.358, 7.613, 25.643], ["Cu", 5.137, 7.613, 25.643], ["Cu", 8.885, 1.122, 25.643], ["Cu", 6.386, 1.122, 25.643], ["Cu", 3.888, 1.122, 25.643], ["Cu", 1.39, 1.122, 25.643], ["Os", -3.835, 7.598, 15.036], ["Os", 0.388, 1.58, 15.023], ["Os", -0.438, 4.203, 15.035], ["Os", -1.16, 6.881, 15.034], ["Os", 3.107, 0.934, 15.04], ["Os", 2.311, 3.555, 15.034], ["Os", 1.554, 6.17, 15.04], ["Os", 5.809, 0.185, 15.037], ["Os", 4.998, 2.892, 15.033], ["Os", 4.224, 5.545, 15.033], ["Os", 3.48, 8.198, 15.026], ["Os", 7.672, 2.21, 15.023], ["Os", 6.868, 4.89, 15.04], ["Os", 0.0, 0.007, 12.94], ["Os", -0.772, 2.662, 12.939], ["Os", -1.546, 5.33, 12.966], ["Os", -2.299, 7.998, 12.969], ["Os", 1.928, 1.995, 12.947], ["Os", 1.141, 4.649, 12.953], ["Os", 0.385, 7.314, 12.97], ["Os", 4.63, 1.327, 12.955], ["Os", 3.845, 3.995, 12.946], ["Os", 3.07, 6.656, 12.947], ["Os", 7.309, 0.663, 12.941], ["Os", 6.537, 3.335, 12.946], ["Os", 5.763, 6.009, 12.953], ["Os", -3.839, 7.552, 10.796], ["Os", 0.386, 1.556, 10.79], ["Os", -0.392, 4.219, 10.795], ["Os", -1.154, 6.881, 10.799], ["Os", 3.081, 0.888, 10.799], ["Os", 2.304, 3.551, 10.797], ["Os", 1.533, 6.21, 10.799], ["Os", 5.767, 0.215, 10.797], ["Os", 4.997, 2.884, 10.798], ["Os", 4.228, 5.55, 10.798], ["Os", 3.459, 8.21, 10.791], ["Os", 7.685, 2.219, 10.791], ["Os", 6.915, 4.888, 10.799], ["Cu", 4.961, 0.474, 17.366], ["Cu", 2.495, 0.257, 17.37], ["Cu", 0.088, 0.303, 17.231], ["Cu", 7.574, 0.499, 17.232], ["Cu", 6.379, 2.581, 17.27], ["Cu", 3.776, 2.556, 17.269], ["Cu", 1.386, 2.538, 17.271], ["Cu", -1.012, 2.565, 17.222], ["Cu", -2.163, 4.67, 17.35], ["Cu", 5.186, 4.648, 17.262], ["Cu", 2.686, 4.814, 17.262], ["Cu", 0.297, 4.84, 17.342], ["Cu", -1.085, 6.891, 17.51], ["Cu", -3.561, 6.699, 17.353], ["Cu", 3.888, 6.89, 17.274], ["Cu", 1.363, 7.088, 17.365], ["Cu", 6.372, 1.112, 19.377], ["Cu", 3.828, 1.125, 19.426], ["Cu", 1.353, 1.127, 19.392], ["Cu", 8.886, 1.118, 19.34], ["Cu", 7.641, 3.244, 19.382], ["Cu", 5.118, 3.252, 19.369], ["Cu", 2.616, 3.309, 19.37], ["Cu", 0.138, 3.297, 19.368], ["Cu", -1.081, 5.428, 19.477], ["Cu", 6.41, 5.387, 19.416], ["Cu", 3.921, 5.446, 19.37], ["Cu", 1.425, 5.492, 19.416], ["Cu", 0.146, 7.639, 19.486], ["Cu", -2.377, 7.589, 19.483], ["Cu", 5.158, 7.597, 19.374], ["Cu", 2.673, 7.636, 19.392], ["Cu", 7.636, 1.83, 21.469], ["Cu", 5.131, 1.836, 21.477], ["Cu", 2.623, 1.855, 21.485], ["Cu", 0.131, 1.847, 21.471], ["Cu", -1.112, 3.99, 21.493], ["Cu", 6.383, 3.985, 21.48], ["Cu", 3.887, 4.006, 21.466], ["Cu", 1.386, 4.013, 21.474], ["Cu", 0.15, 6.17, 21.513], ["Cu", -2.359, 6.157, 21.513], ["Cu", 5.146, 6.166, 21.475], ["Cu", 2.657, 6.175, 21.482], ["Cu", 1.405, 8.336, 21.498], ["Cu", -1.116, 8.338, 21.516], ["Cu", -3.616, 8.341, 21.497], ["Cu", 3.901, 8.337, 21.471]]}, "run_times": ["r²SCAN relaxation of a bulk crystal, in our DFT code (2 atoms): 9 s on 16 vCPUs (Intel Xeon).", "r²SCAN relaxation of a bulk crystal, in our DFT code (1 atoms): 5 s on 8 vCPUs (AMD EPYC).", "r²SCAN relaxation of the bulk crystals on their common plane lattice, in our DFT code (1 atoms): 27 s on 16 vCPUs (AMD EPYC).", "search for the stack's forms with the learned potentials PET-MAD-XS and PET-MAD, 2 runs (145 atoms): 665 to 1,355 s each on 16 vCPUs (AMD EPYC).", "r²SCAN relaxation of the stack, in our DFT code, 7 runs (142 to 145 atoms): 403 to 911 s each on 32 vCPUs (AMD EPYC, AMD EPYC 9755, Intel Xeon).", "r²SCAN single point of a strained bulk crystal, in our DFT code (1 atoms): 16 s on 16 vCPUs (AMD EPYC).", "r²SCAN single point, in our DFT code, 2 runs (145 atoms): 2,409 to 4,817 s each on 32 vCPUs (AMD EPYC, AMD EPYC 9755).", "r²SCAN relaxation of one of the parted halves, in our DFT code, 2 runs (65 to 80 atoms): 125 to 503 s each on 16 vCPUs (AMD EPYC, Intel Xeon).", "r²SCAN single point, in our DFT code, 2 runs (65 to 80 atoms): 1,944 to 2,393 s each on 16 vCPUs (AMD EPYC, Intel Xeon).", "PBEsol relaxation of a bulk crystal, in our DFT code (2 atoms): 18 s on 16 vCPUs (Intel Xeon).", "PBEsol relaxation of a bulk crystal, in our DFT code (1 atoms): 4 s on 8 vCPUs (AMD EPYC).", "PBEsol single point, in our DFT code, 2 runs (65 to 80 atoms): 700 to 1,192 s each on 16 vCPUs (AMD EPYC, Intel Xeon).", "RPBE relaxation of a bulk crystal, in our DFT code (2 atoms): 20 s on 16 vCPUs (Intel Xeon).", "RPBE relaxation of a bulk crystal, in our DFT code (1 atoms): 5 s on 8 vCPUs (AMD EPYC).", "RPBE single point, in our DFT code, 2 runs (65 to 80 atoms): 817 to 1,084 s each on 16 vCPUs (AMD EPYC).", "PBEsol single point, in our DFT code (145 atoms): 64 s on one H100.", "RPBE single point, in our DFT code (145 atoms): 70 s on one H100.", "r²SCAN transmission in our DFT code, 2 runs (290 atoms): 206 to 209 s each on one H100.", "PBEsol transmission in our DFT code (290 atoms): 143 s on one H100.", "LAK transmission in our DFT code (290 atoms): 297 s on one H100.", "PBEsol+SOC transmission in our DFT code (290 atoms): 1,241 s on one H100."]}